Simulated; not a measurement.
{"formula": "CaLaAu2Sb2", "space_group": "P6_3/mmc", "property": "orbital make-up of the electronic states", "method": {"name": "r²SCAN+rVV10, with Löwdin's projections of the states", "program": "our DFT code", "known_error": "In our tests on 61 crystals, our DFT code and VASP agreed within 0.05 eV on a centre and 1 point on a share nine times in ten, but another choice of orbitals often changes a share by 10 to 60% of itself, and typically moves a centre by 0.1 eV, or by 0.3 for an early metal's d and 0.7 for a metal's p."}, "notes": ["Our DFT code projects the states on free atoms' orbitals, made orthogonal by Löwdin's method, and our own script averages over energy, so counts and shares are approximate.", "A shell's centre is the mean energy of the middle 80% of its filled states, over all its element's atoms, and its marks are the means around their 10% and 90% points. Its count includes its share of the bonds, so a formally empty shell has one too.", "Energies are from the Fermi level, and states are counted down to −12 eV, or −17 for La 5d, Sb 5s and Sb 5p. A shell may have gaps between its marks, so its centre is a mean and needn't be a level. Weight in a distant band can pull a mark far out, and the centre too.", "Densities of states are of both spins, and are converged to about 5%, except beside narrow peaks and in dips. Those at the Fermi level are averaged over about 0.1 eV, so beside a steep edge they take in its tail.", "The rest of the states lies in shells that aren't named, such as most elements' outer s, or in no orbital, as between the atoms. Most metals' empty p shells aren't projected on, so their neighbours' counts and shares take in part of that weight.", "The empty d shell of Ca is projected on for the shares, and not for the counts.", "The d shells of Ca and La are wide enough to take in part of the neighbours' states, so their weight in the filled states and at the Fermi level can be too high.", "The f shell of La is empty in the free atom, so its count is mixed in from other states, and its weight in the filled states and at the Fermi level depends much on the projection.", "These states are calculated without spin–orbit coupling, which would split Au 5d and Sb 5p."], "values": {"filled_shells": {"La 5d": {"electrons_per_atom": 2.2, "centre_eV": -2.68, "lower_mark_eV": -7.2, "upper_mark_eV": -0.2}, "La 4f": {"electrons_per_atom": 0.2, "centre_eV": -2.38, "lower_mark_eV": -5.4, "upper_mark_eV": -0.3}, "Au 5d": {"electrons_per_atom": 9.6, "centre_eV": -4.96, "lower_mark_eV": -5.8, "upper_mark_eV": -3.5}, "Sb 5s": {"electrons_per_atom": 1.7, "centre_eV": -9.66, "lower_mark_eV": -10.5, "upper_mark_eV": -4.5}, "Sb 5p": {"electrons_per_atom": 4.1, "centre_eV": -2.81, "lower_mark_eV": -5.9, "upper_mark_eV": -1.0}}, "states_at_the_fermi_level_per_eV_per_atom": 0.34, "mean_states_per_eV_per_atom_in_ranges_from_the_fermi_level": {"−1.5 to 0 eV": 0.46, "−0.3 to 0 eV": 0.48, "0 to 0.3 eV": 0.23, "0 to 1.5 eV": 0.31}, "shares_at_the_fermi_level_percent": {"La 5d": 39, "Sb 5p": 24, "Ca 3d": 10, "Au 5d": 9, "La 4f": 2, "Sb 5s": 1, "the rest": 16}, "states_at_the_fermi_level_per_eV_per_atom_of_its_element": {"Ca 3d": 0.2, "La 5d": 0.81, "La 4f": 0.05, "Au 5d": 0.093, "Sb 5s": 0.006, "Sb 5p": 0.25}}, "structure": {"cell": {"a": 4.616, "c": 16.989}, "sites": [["Ca", "2a", 0, 0, 0], ["La", "2b", 0, 0, 0.25], ["Au", "4f", "1/3", "2/3", 0.1486], ["Sb", "4f", "1/3", "2/3", 0.613]], "relaxed_in": "r²SCAN+rVV10", "starting_structure": "a calculated one, made by putting other elements into a structure from the Materials Project or the Crystallography Open Database and relaxing it with the learned potential PET-OMat"}, "ground_state": {"method": "r²SCAN+rVV10", "program": "our DFT code", "energy_above_hull_meV_per_atom": 20, "magnetic_order": "none"}, "notes_on_the_results": {"notes": ["Within 1.5 eV of the Fermi level the density of states, per eV and atom and averaged over about 0.1 eV, is highest (0.95) at −1.35 eV. It stays above half of that from −2.53 to −1.07 eV, which reaches beyond those 1.5 eV. Within 1.5 eV of the Fermi level it is lowest (0.050) at +0.95 eV."]}, "run_times": {"this_property": ["Our DFT code, r²SCAN+rVV10 single point with density of states, 2 runs (12 atoms, 243 k-points, 1,156-point k-mesh for the density of states): 27 to 29 s each on 16 vCPUs (AMD EPYC).", "Of these, the runs added for the analysis of the shells (methods run: r²SCAN+rVV10) used 7.2 vCPU-minutes.", "Of these, the runs added for the analysis of the Fermi level (methods run: r²SCAN+rVV10) used 7.7 vCPU-minutes.", "A calculation may also rest on runs that weren't added for it."]}}